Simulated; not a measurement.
{"formula": "CeSn3", "space_group": "Pm-3m", "property": "surface energy and work function", "of": {"face": "(1 1 1)", "termination": "CeSn3, with CeSn3 at 2.73 Å beneath it as cut"}, "method": {"name": "r²SCAN on a slab", "program": "dft", "known_error": "In our r²SCAN tests on four faces of Fe and Ni, work functions were 0.25 to 1.0 eV too low, and Fe's mean surface energy matched measurement; other magnets' are untested."}, "notes": ["The slab was started in the crystal's magnetic order, and no other was tried at the face.", "Its f electrons can settle in other orbitals than the crystal's, which isn't checked directly. In our tests that moved a metal's surface energy by about 0.1 J/m², and made an oxide's far too high.", "The surface stress is rough: in our test on one face of a metal, it went from 0.8 to 1.9 N/m with the mesh and the thickness.", "The moments are sizes, for each element's outermost atoms, however deep those lie. Each is within a sphere whose radius is about 0.4 of its atom's shortest bond, so a change in that bond at the face changes the value by that alone.", "The cut breaks 15.4 Ce–Sn (3.34 to 3.36 Å) and 15.4 Sn–Sn (3.34 to 3.36 Å) bonds per nm², for the two new faces together.", "The slab is bare and stoichiometric. A learned potential (PET-OMat) chose its cut and starting positions, from which r²SCAN relaxed it. A reconstruction may have been missed, and no other thickness was tried.", "The values leave out spin–orbit coupling.", "The remaining notes are on the crystal's structure and ground state.", "r²SCAN leaves the 4f electron of trivalent Ce at the Fermi level, which can make an insulator a metal. A partly filled 4f shell has several states in r²SCAN, and a calculation can end in one that is up to 0.1 eV per atom above the lowest.", "r²SCAN can give a metal moments that are too large, or that the real one lacks, and can choose the wrong order."], "caution": "Some of these results are doubtful; see the notes after them.", "values": {"surface_energy_J_per_m2": 0.56, "work_function_eV": 3.68, "tensile_surface_stress_averaged_over_directions_N_per_m": 0.5, "outer_atoms_move_out_from_slab_middle_A": {"Ce": -0.17, "Sn": 0.02}, "moment_within_spheres_of_topmost_atoms_μB": {"Ce": 1.02}, "their_moment_within_spheres_in_the_crystal_μB": {"Ce": 0.94}}, "structure": {"cell": {"a": 4.737}, "sites": [["Ce", "1a", 0, 0, 0], ["Sn", "3c", 0, 0.5, 0.5]], "relaxed_in": "r²SCAN", "starting_structure": "a measured one from the Crystallography Open Database", "slab": {"atoms": 32, "thickness_A": 10.9, "surface_cell": {"a": 6.73, "b": 11.56, "gamma": 90.0}}}, "ground_state": {"method": "r²SCAN", "program": "dft", "energy_above_hull_meV_per_atom": 0, "magnetic_order": "ferromagnetic", "kind_of_order_is_decided_in_this_method": false}, "notes_on_the_results": {"notes": ["Those differ slightly, which adds to the error of any difference between the runs, and can by itself fail a check.", "The remaining notes are on the crystal's structure and ground state.", "The magnetic order is undecided, since the lowest states are too close to rank with confidence.", "A distortion to a lower symmetry strains the crystal by up to 0.8%, which is averaged out in the structure that is given.", "Spin–orbit coupling takes the ground state's density of states at the Fermi level from 0.76 to 0.31 per eV per atom. So large a change may come from a sharp peak, and is then unreliable."]}, "run_times": {"this_property": ["The learned potential PET-OMat, first guess at the structure, which DFT may not use (8 atoms): 10 s on 4 vCPUs (AMD EPYC).", "The learned potential PET-OMat, screening and relaxations of candidate slabs, 3 runs (at most 96 atoms): from 25 s (1 face) to 66 s (9 faces) on 16 vCPUs, summing to 2.1 min.", "r²SCAN relaxation in a fixed cell, 5 runs (spin-polarised, cell with vacuum): from 8.7 min (16 atoms, 48 k-points, 4 steps) to 33 min (32 atoms, 24 k-points, 4 steps) on 16 vCPUs (AMD EPYC), summing to 98 min.", "r²SCAN single point, 5 runs (spin-polarised): from 8.7 min (16 atoms, 540 k-points) to 31 min (32 atoms, 54 k-points, cell with vacuum) on 16 vCPUs, summing to 76 min.", "r²SCAN single point (8 atoms, 1,080 k-points, spin-polarised): 31 min on 4 vCPUs (Intel Xeon Platinum 8175M).", "r²SCAN single point (32 atoms, 54 k-points, spin-polarised, cell with vacuum): 61 s on one H100 GPU.", "r²SCAN relaxation in a fixed cell (24 atoms, 36 k-points, spin-polarised, cell with vacuum, 5 steps): 7.2 min on 4 vCPUs (Intel Xeon Platinum 8259CL).", "r²SCAN single point, 2 runs (spin-polarised): 2.3 min (8 atoms, 1,134 k-points) and 6.6 min (24 atoms, 81 k-points, cell with vacuum) on 4 vCPUs (Intel Xeon).", "r²SCAN single point (8 atoms, 1,080 k-points, spin-polarised): 43 s on 16 vCPUs (AMD EPYC).", "Together these used 50 vCPU-hours and 61 s of an H100.", "These runs were for 6 cuts of its faces together."]}}